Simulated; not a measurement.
{"series": "Si2H6* → SiH3SiH2* + H* on Ir(211)", "what_changes": "the layer that covers the face", "about": "These values are gathered from the members' own records, and the series may have further members that aren't given here. A pair of members is compared in the methods that have both. The methods disagree on it if two put it in opposite orders, each by more than any stated margin, and it's otherwise too close to tell if one is within that margin. Signs are counted likewise. A percentage is null where the mean size is within the margin. Agreement between methods doesn't show that they're right.", "quantities": [{"quantity": "the top above the free molecule, in eV", "methods_and_checks": ["Plane-wave PAW DFT. rev-vdW-DF2 made the structures and vibrations, from starts that learned potentials proposed, and r²SCAN+rVV10, optB88-vdW and RPBE are single points on those structures. optB88-vdW is close kin to rev-vdW-DF2, so their agreement shows little. RPBE has no dispersion, so it binds large fragments too weakly, to the slab and to each other. A star marks what is adsorbed. Energies are electronic, with no zero-point energy unless they say so. PET-MAD ran with D3 dispersion. A covered cell keeps its whole layer, and no barrier to getting through that is counted. Against 15 barriers of small molecules on Ru, Rh, Ir and NiAl, derived from measurements (three are those of functionals that match molecular beams, one of them RPBE), the mean absolute error was 0.41 eV (46% of the mean size) in rev-vdW-DF2, 0.50 (55%) in r²SCAN+rVV10, 0.35 (39%) in optB88-vdW and 0.16 (18%) in RPBE. On average rev-vdW-DF2 put the 7 from the gas 0.56 eV (77%) too low, the 5 splittings on the surface 0.29 eV (31%) too low and the 3 recombinations 0.28 eV (22%) too high. In rev-vdW-DF2, 29 differences between them of over 0.2 eV (0.87 on average) were 58% off, and 86% had the right sign. So rev-vdW-DF2 missed our pass mark (0.2 eV and 25%, with differences under 50% off and 85% right in sign). RPBE met it. Trends between faces are barely tested. No measured case had a halogen, a precursor or a large ligand, or was on Mo or a silicide. That check is of clean faces. Among spectators only two values were checked, water's binding among O on Ru and CO's barrier to burning among O on Rh (with 0.44 of a layer, against the measured 0.5), and the mean absolute error was 0.18 eV (20% of the mean size) in rev-vdW-DF2, 0.33 (37%) in r²SCAN+rVV10, 0.18 (21%) in optB88-vdW and 0.27 (30%) in RPBE. These are too few for a pass."], "members": [{"member": "acac*, 3 in the cell, or 1.6 a nm² (acac is acetylacetonate, C5H7O2)", "note": "The saddle's mode hardly changes the reacting Si–H distance, so it's mainly another motion, such as a turn, a slide or an approach to the slab. Its own record lists doubts. ", "rev-vdW-DF2": -0.48, "r²SCAN+rVV10": -0.57, "optB88-vdW": -0.61, "RPBE": 0.48}, {"member": "hfac*, 3 in the cell, or 1.6 a nm² (hfac is hexafluoroacetylacetonate, C5HO2F6)", "note": "Its own record lists doubts.", "rev-vdW-DF2": -0.26, "r²SCAN+rVV10": -0.45, "optB88-vdW": -0.35, "RPBE": 1.21}, {"member": "F*, 14 in the cell, or 12.8 a nm²", "note": "The Si–H distance is already 1.97 Å in the minimum before this saddle, which is past what counts as a bond. Its own record lists doubts. ", "r²SCAN+rVV10": -1.39, "optB88-vdW": -0.68, "RPBE": 0.81}]}]}